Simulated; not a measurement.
{"step": "(Cp)* → cyclo[CCHCHCHCH]* + H*", "abbreviations": {"Cp": "cyclopentadienyl, C5H5"}, "face": "HfN(100)", "about": "Part of a network of reactions for the thermal atomic layer deposition of HfN on itself. The slab was cut from the crystal at rev-vdW-DF2's lattice (a = 4.529 Å), and is 6.9 Å thick, with its lowest 50% of atoms held and Hf and N outermost. In rev-vdW-DF2 it had the lowest surface energy of 6 endings with the film's own formula, of 6 low-index faces that aren't polar, each in its smallest cell. In rev-vdW-DF2's tests of this slab with Cl, CO and an adatom, a finer k-mesh than the energies' moved an energy of adsorption by up to 0.02 eV (1.1%), a wider cell (where the site was the same) by 0.01 eV (0.6%), and more held layers by 0.07 eV (3.0%), where the percentages are of those energies' mean size. Its low work function can bring the program's warning of density in the vacuum, but 7.5 Å more vacuum moved the energies of NH₃, NH₂ and Br by at most 0.001 eV (0.1% of their binding). Vibrations are taken on a rigid slab, so by the reduced mass the stretch of a bond to one of its N, other than H's, can be a quarter or more too low.", "method": "Plane-wave PAW DFT in our DFT code. rev-vdW-DF2 made the structures and vibrations, from starts that learned potentials proposed, and r²SCAN+rVV10, optB88-vdW and RPBE are single points on those structures. optB88-vdW is close kin to rev-vdW-DF2, so their agreement shows little, and RPBE has no dispersion, so it binds large fragments too weakly. A star marks what is adsorbed. Each fragment is alone in its cell on a clean face, where a film that grows is crowded and rough. Energies are electronic, with no zero-point energy unless they say so. The slab is Hf40N40, with its lowest 40 atoms held, in a cell of 1.03 nm² by 25 Å, with a dipole correction. Its k-mesh is 2×2 shifted for structures and 3×3 for energies, which are extrapolated from a Gaussian smearing of 0.2 eV. Each energy had a search for lower electronic states. rev-vdW-DF2's also tested for a magnet, and the other methods have spin only where it found one. Wavenumbers are with the slab held still, so by the reduced mass the stretch of a bond to one of its atoms is too low, by up to about half where that atom is much the lighter. Reactants and products are each at their lowest found, and apart, from runs that aren't among those timed here. Atoms count as bonded within 1.22 times the sum of their covalent radii plus 0.1 Å, and hollows of different stacking aren't told apart.", "search": "The learned potential PET-MAD began 18 scans and 40 guesses with the bonds half made, and refined the lowest, which it also tried at 24 other places. Another learned potential climbed from 32 copies of the lowest tops. DFT tried 4 of the lowest paths, and a lower one may exist. Moves between sites and conformers are taken to be faster than the step. One calculator jumped between all these structures, which is the likely cause of any warning on its trajectory's energy.", "known_errors": ["Against 15 barriers of small molecules on Ru, Rh, Ir and NiAl, derived from measurements (three are those of functionals that match molecular beams, one of them RPBE), the mean absolute error was 0.41 eV (46% of the mean size) in rev-vdW-DF2, 0.50 (55%) in r²SCAN+rVV10, 0.35 (39%) in optB88-vdW and 0.16 (18%) in RPBE. On average rev-vdW-DF2 put the 7 from the gas 0.56 eV (77%) too low, the 5 splittings on the surface 0.29 eV (31%) too low and the 3 recombinations 0.28 eV (22%) too high. In rev-vdW-DF2, 29 differences between them of over 0.2 eV (0.87 on average) were 58% off, and 86% had the right sign. So rev-vdW-DF2 missed our pass mark (0.2 eV and 25%, with differences under 50% off and 85% right in sign). RPBE met it. Trends between faces are barely tested. No measured case had a halogen, a precursor or a large ligand, or was on Mo or a silicide.", "A random 162 steps were searched again on PET-MAD alone, about three times as hard and from another seed. In rev-vdW-DF2 its top was over 0.1 eV lower (about 14% of a typical barrier) in 24, and that much higher in 11. Only 10 of the lower ones were converged saddles that lead to the products, and those were at most 0.5 eV lower.", "As a test of the program alone, VASP made r²SCAN+rVV10 single points on the same structures for 1099 steps of smaller fragments without spin. Its barriers differed from our DFT code's by a mean 0.004 eV (0.6% of their mean size), and by at most 0.03."], "outcome": "The top is a saddle that was converged on DFT's forces, with a negative curvature along its mode. DFT relaxations from its two sides gave the structures before and after it. Those could stop at 0.05 eV/Å, so either may be a shelf and no true minimum.", "top_above_the_reactants_eV": {"rev-vdW-DF2": 1.6, "r²SCAN+rVV10": 1.48, "optB88-vdW": 1.56, "RPBE": 1.57, "range": "0.12 eV, 8% of their mean size (0.12 eV without RPBE)"}, "reaction_energy_eV": {"rev-vdW-DF2": 0.37, "r²SCAN+rVV10": 0.07, "optB88-vdW": 0.23, "RPBE": 0.3, "range": "0.30 eV, 124% of their mean size (0.30 eV without RPBE)", "signs": "agree"}, "rates": {"about": "By transition-state theory, at kT/h over the highest in free energy of the top and the two sides, with no tunnelling, diffusion or count of equivalent paths. Where two fragments meet, a constant is per site, and is to be multiplied by both coverages. The adsorbate's atoms vibrate harmonically on a rigid slab, with imaginary modes and those under 50 cm⁻¹ raised to that, which understates the entropy of what is loosely bound.", "°C": [200, 300, 400], "forward": {"rev-vdW-DF2_zero_point_change_to_the_top_eV": -0.16, "rev-vdW-DF2_prefactor_over_the_top_at_300_°C_per_s": "7.5e+11", "log10_rate_constant_per_s": {"rev-vdW-DF2": [-3.6, -0.8, 1.1], "r²SCAN+rVV10": [-2.3, 0.2, 2.0], "optB88-vdW": [-3.1, -0.5, 1.4], "RPBE": [-3.2, -0.5, 1.3], "range": [1.3, 1.0, 0.9], "range_without_RPBE": [1.3, 1.0, 0.9]}}, "backward": {"rev-vdW-DF2_zero_point_change_to_the_top_eV": 0.01, "rev-vdW-DF2_prefactor_over_the_top_at_300_°C_per_s": "3.3e+12", "log10_rate_constant_per_s": {"rev-vdW-DF2": [-0.8, 1.6, 3.2], "r²SCAN+rVV10": [-2.7, 0.0, 1.9], "optB88-vdW": [-1.8, 0.7, 2.5], "RPBE": [-1.2, 1.2, 2.9], "range": [1.9, 1.6, 1.3], "range_without_RPBE": [1.9, 1.6, 1.3]}}}, "in_rev-vdW-DF2": {"apart": {"(Cp)*": "C to 1 Hf (×2)", "cyclo[CCHCHCHCH]*": "C to 1 Hf (×3)", "H*": "H to 1 Hf"}, "along_the_path": {"before": {"eV_against_the_top_on_the_structures_mesh": -1.22, "parting_C1–H2_Å": 1.09, "bonded": "C to 1 Hf (×5)"}, "top": {"eV_against_the_top_on_the_structures_mesh": 0.0, "parting_C1–H2_Å": 1.68, "bonded": "C to 2 Hf; H to 1 Hf; C to 1 Hf (×4)"}, "after": {"eV_against_the_top_on_the_structures_mesh": -0.86, "parting_C1–H2_Å": 3.32, "bonded": "C to 2 Hf; H to 2 Hf; C to 1 Hf (×4)"}}, "at_the_top": {"bonds_to_the_slab_Å": {"C1–Hf(s)": [2.26, 2.41], "H2–Hf(s)": [1.96], "C3–Hf(s)": [2.44], "C5–Hf(s)": [2.68], "C7–Hf(s)": [2.68], "C9–Hf(s)": [2.45]}, "own_bonds_Å": {"C1–C3": 1.45, "C3–C5": 1.42, "C5–C7": 1.41, "C1–C9": 1.45, "C7–C9": 1.42}, "bader_charge_e": -1.32, "bader_charges_e": {"C1": -0.4, "C3": -0.19, "C5": -0.12, "C7": -0.12, "C9": -0.19}, "work_function_eV": {"clean": 2.87, "with_it": 3.28}, "d_band_centre_of_the_bonded_atoms_when_clean_eV": 1.44, "largest_move_of_a_slab_atom_Å": 0.53, "wavenumbers_cm-1": "988i 104 147 151 188 318 368 416 575 680 748 756 794 802 828 853 973 1014 1038 1093 1141 1252 1329 1377 1387 1412 3040 3045 3102 3117", "structure_Å": "C1 0.00 0.00 2.05; H2 -1.59 -0.53 2.15; C3 0.41 1.34 2.42; H4 -0.22 2.23 2.36; C5 1.75 1.32 2.91; H6 2.33 2.19 3.23; C7 2.19 -0.01 2.92; H8 3.17 -0.36 3.24; C9 1.13 -0.82 2.43; H10 1.16 -1.92 2.37; Hf(s) 1.46 0.48 0.39; Hf(s) -1.45 -0.49 0.19"}}, "run_times": ["a search for a fragment's poses with the learned potential PET-MAD (90 atoms): 564 s on 16 vCPUs (AMD EPYC).", "a search for a step's saddles with the learned potential PET-MAD (90 atoms): 1,063 s on 16 vCPUs (Intel Xeon).", "rev-vdW-DF2 search for a saddle and its ends in our DFT code, with the learned potential PET-MAD choosing the steps, 2 runs (90 atoms): 578 to 1,390 s each on 16 vCPUs (AMD EPYC, Intel Xeon).", "rev-vdW-DF2 relaxation of a slab in our DFT code (80 atoms): 41 s on 16 vCPUs (AMD EPYC).", "rev-vdW-DF2 single point on a slab in our DFT code, with a search for lower electronic states, 3 runs (80 to 90 atoms): 50 to 641 s each on 16 vCPUs (AMD EPYC, Intel Xeon).", "r²SCAN+rVV10 single point on a slab in our DFT code, with a search for lower electronic states, 2 runs (80 to 90 atoms): 185 to 380 s each on 16 vCPUs (AMD EPYC, Intel Xeon).", "optB88-vdW single point on a slab in our DFT code, with a search for lower electronic states, 2 runs (80 to 90 atoms): 68 to 151 s each on 16 vCPUs (AMD EPYC, Intel Xeon).", "RPBE single point on a slab in our DFT code, with a search for lower electronic states, 2 runs (80 to 90 atoms): 60 to 76 s each on 16 vCPUs (AMD EPYC, Intel Xeon).", "searches for saddles and their ends with a learned potential, and not DFT (90 atoms): 18 s on one shared H100.", "rev-vdW-DF2 force constants of an adsorbate by finite differences in our DFT code, 2 runs (90 atoms): 798 to 1,125 s each on 16 vCPUs (AMD EPYC)."]}